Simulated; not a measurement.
{"formula": "TiB", "space_group": "Pnma", "property": "core-level shift in X-ray photoemission", "of": {"line": "Ti 2p", "reference": "titanium, in space group 194"}, "method": {"name": "r²SCAN without spin–orbit coupling, with a core electron lifted to the Fermi level on one atom in a supercell of 32 atoms, and the valence electrons relaxed (ΔSCF). Our own script subtracts the reference crystal's result", "program": "VASP 6.6.1", "known_error": "In our tests on 43 lines of metals it missed the measured shifts by 0.3 eV on average, and Pd's and Pt's in intermetallics were about 0.6 too high."}, "notes": ["A positive shift is a higher binding energy than the reference's. The initial-state part is from the level's depth in the ground state, and the screening part is positive where the hole is screened less well than in the reference. Satellites, vibrations and surfaces are left out.", "The level's depth is from the crystal's own cell, and the screening part from two runs of the supercell with the same settings, with the hole and without. There the hole's atom is a species of its own, and the others may have softer PAW files.", "The reference was calculated at its measured structure."], "values": {"binding_energy_from_the_fermi_level_eV": 453.42, "binding_energy_shift_eV": -0.38, "initial_state_part_eV": -0.61, "screening_part_eV": 0.23, "counted_from": "the Fermi level", "reference_counted_from": "the Fermi level"}, "structure": {"cell": {"a": 6.102, "b": 3.048, "c": 4.557}, "sites": [["Ti", "4c", 0.1776, 0.25, 0.1225], ["B", "4c", 0.0301, 0.25, 0.5995]], "relaxed_in": "r²SCAN", "starting_structure": "a measured one from the Crystallography Open Database"}, "ground_state": {"method": "r²SCAN", "program": "our DFT code", "energy_above_hull_meV_per_atom": 0, "magnetic_order": "none"}, "run_times": {"this_property": ["VASP, r²SCAN ground state with its core levels, 2 runs: 37 s (2 atoms, 6,776 k-points) and 56 s (8 atoms, 1,008 k-points) on 16 vCPUs (AMD EPYC).", "VASP, r²SCAN ΔSCF core-level binding energy from a ground state and a core-hole run, 2 runs (4×4×4 k-mesh): 3.9 min (32 atoms) and 8.3 min (36 atoms) on 16 vCPUs (AMD EPYC).", "Together these used 3.7 vCPU-hours.", "Its runs, timed or not, include those on its reference."]}}